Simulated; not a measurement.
{"formula": "SmBiW2O9", "space_group": "Pnma", "property": "a calculation that gave no result", "of": "the paramagnet's gap, local moments and mass enhancement, from its d electrons' repulsion", "method": {"name": "DFT+DMFT, starting from the crystal as relaxed in r²SCAN", "program": "Quantum ESPRESSO 7.5", "settings": {"double_counting": "following", "bands": "pbesol", "kelvin": 600, "anion_u": true}, "in_general": "Dynamical mean-field theory solves open d shells' density–density repulsion by quantum Monte Carlo, without magnetic order, spin–orbit coupling or correlations between atoms. It starts from DFT, with a fixed U lowering anions' p levels. U is from linear response (±0.5 eV), and J 70% of the atom's. Gaps are mostly within 1 eV of measurement (Fe₂O₃'s is nearly doubled), γ within about threefold. Some Mott insulators stay metallic. This calculation starts from PBEsol's bands. In our tests its gaps on r²SCAN's and PBEsol's bands differed by up to about 0.8 eV, either way. On r²SCAN's its γ was lower in 9 of 10 metals, typically by 15%, and so further below measurement in 8. On r²SCAN's bands over a third of the high-spin oxides of Mn, Fe and Co didn't settle, and so got no values. On PBEsol's, the fluoride MnF₂'s gap is 2 to 4 eV too narrow. Quantum ESPRESSO gives the bands and U. TRIQS gives the orbitals and lattice sums, and w2dynamics the Monte Carlo, which TRIQS repeats. Our own scripts run the loop, fit the self-energy, and derive gaps, masses and γ.", "caveats": ["Our PAW files hold the 4f electrons of Sm in the core, as those of a trivalent ion, so its 4f moments and levels are left out unless a method treats that shell by name."]}, "notes": ["Its times may leave out other runs that it had begun."], "structure": {"cell": {"a": 32.444, "b": 5.67, "c": 4.005}, "sites": [["Sm", "4c", 0.167, 0.25, 0.2313], ["Bi", "4c", 0.0273, 0.25, 0.8032], ["W", "4c", 0.2938, 0.25, 0.2962], ["W", "4c", 0.422, 0.25, 0.7955], ["O", "4c", 0.24, 0.25, 0.2226], ["O", "4c", 0.2978, 0.25, 0.7402], ["O", "4c", 0.4277, 0.25, 0.2397], ["O", "8d", 0.0284, 0.5228, 0.2332], ["O", "8d", 0.1114, 0.5041, 0.2325], ["O", "8d", 0.1789, 0.0237, 0.7271]], "relaxed_in": "r²SCAN", "starting_structure": "a measured one from the Crystallography Open Database"}, "notes_on_the_results": {"notes": ["In PBEsol without spin, the d shells of W1 and W2 have under 0.25 states in the nearest 1.5 eV of the filled bands or of the empty ones. That is this method's cut-off, so it finds no open shell to correlate."]}, "run_times": {"this_calculation": ["Quantum ESPRESSO, PBEsol ground state with its orbital projections (52 atoms): 4.2 min on 16 vCPUs (AMD EPYC)."]}}